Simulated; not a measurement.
{"formula": "Ba4AgIn", "space_group": "P4/mmm", "property": "orbital make-up of the electronic states", "method": {"name": "r²SCAN, with Löwdin's projections of the states", "program": "our DFT code", "known_error": "In our tests on 61 crystals, our DFT code and VASP agreed within 0.05 eV on a centre and 1 point on a share nine times in ten, but another choice of orbitals often changes a share by 10 to 60% of itself, and typically moves a centre by 0.1 eV, or by 0.3 for an early metal's d and 0.7 for a metal's p."}, "notes": ["Our DFT code projects the states on free atoms' orbitals, made orthogonal by Löwdin's method, and our own script averages over energy, so counts and shares are approximate.", "A shell's centre is the mean energy of the middle 80% of its filled states, over all its element's atoms, and its marks are the means around their 10% and 90% points. Its count includes its share of the bonds, so a formally empty shell has one too.", "Energies are from the Fermi level, and states are counted down to −12 eV, or −17 for Ba 5p, In 5s and In 5p. A shell may have gaps between its marks, so its centre is a mean and needn't be a level. Weight in a distant band can pull a mark far out, and the centre too.", "Densities of states are of both spins, and are converged to about 5%, except beside narrow peaks and in dips. Those at the Fermi level are averaged over about 0.1 eV, so beside a steep edge they take in its tail.", "The rest of the states lies in shells that aren't named, such as most elements' outer s, or in no orbital, as between the atoms. Most metals' empty p shells aren't projected on, so their neighbours' counts and shares take in part of that weight.", "The empty d shell of Ba is projected on for the shares, and not for the counts.", "The d shell of Ba is wide enough to take in part of the neighbours' states, so its weight at the Fermi level can be too high.", "These states are calculated without spin–orbit coupling, which would split Ba 5p and In 5p.", "The remaining notes are on the crystal's structure and ground state.", "r²SCAN can give a metal moments that are too large, or that the real one lacks, and can choose the wrong order."], "caution": "The crystal's structure or ground state is in some doubt; see the notes after the results.", "structure": {"cell": {"a": 4.197, "c": 15.852}, "sites": [["Ba", "2g", 0, 0, 0.368], ["Ba", "2h", 0.5, 0.5, 0.1223], ["Ag", "1a", 0, 0, 0], ["In", "1d", 0.5, 0.5, 0.5]], "relaxed_in": "r²SCAN", "starting_structure": "a calculated one from the Alexandria database"}, "values": {"filled_shells": {"Ba 5p": {"electrons_per_atom": 6.0, "centre_eV": -14.5, "lower_mark_eV": -14.8, "upper_mark_eV": -14.2}, "Ag 4d": {"electrons_per_atom": 9.9, "centre_eV": -4.73, "lower_mark_eV": -4.8, "upper_mark_eV": -4.6}, "In 5s": {"electrons_per_atom": 1.7, "centre_eV": -5.01, "lower_mark_eV": -5.7, "upper_mark_eV": -3.1}, "In 5p": {"electrons_per_atom": 2.9, "centre_eV": -0.99, "lower_mark_eV": -4.3, "upper_mark_eV": -0.3}}, "states_at_the_fermi_level_per_eV_per_atom": 0.76, "mean_states_per_eV_per_atom_in_ranges_from_the_fermi_level": {"−1.5 to 0 eV": 0.8, "−0.3 to 0 eV": 0.87, "0 to 0.3 eV": 0.73, "0 to 1.5 eV": 1.18}, "shares_at_the_fermi_level_percent": {"Ba 5d": 64, "In 5p": 16, "In 5s": 1, "Ag 4d": 1, "the rest": 18}, "states_at_the_fermi_level_per_eV_per_atom_of_its_element": {"Ba 5d": 0.73, "Ag 4d": 0.028, "In 5s": 0.035, "In 5p": 0.72}}, "ground_state": {"method": "r²SCAN", "program": "our DFT code", "energy_above_hull_meV_per_atom": 38, "magnetic_order": "ferromagnetic", "kind_of_order_is_decided_in_this_method": false}, "notes_on_the_results": {"notes": ["Within 1.5 eV of the Fermi level the density of states, per eV and atom and averaged over about 0.1 eV, is highest (1.59) at +0.95 eV. Within 1.5 eV of the Fermi level it is lowest (0.43) at the lower end of that range.", "The remaining notes are on the crystal's structure and ground state.", "The magnetic order is undecided, since the lowest states are too close to rank with confidence."]}, "run_times": {"this_property": ["Our DFT code, r²SCAN single point with density of states, 8 runs (6 atoms, 1,280-point k-mesh for the density of states, spin-polarised): from 37 s (243 k-points) to 96 s (676 k-points) on 16 vCPUs (AMD EPYC), summing to 9.0 min.", "Of these, the runs added for the analysis of the shells (methods run: r²SCAN) used 77 vCPU-minutes.", "Of these, the runs added for the analysis of the Fermi level (methods run: r²SCAN) used 68 vCPU-minutes.", "A calculation may also rest on runs that weren't added for it."]}}